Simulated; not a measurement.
{"formula": "WMoSi4", "space_group": "P4/mmm", "property": "electric field gradients and quadrupole couplings", "method": {"name": "r²SCAN", "program": "dft", "known_error": "In our tests on 74 crystals, 83 quadrupole couplings of various elements lay typically 10% from the measured ones, and within 25% four times in five, though small ones can be far off."}, "notes": ["The gradients are for atoms at rest. Vzz is the tensor's principal value of largest size. A coupling is the size of eQVzz/h, for the isotope's tabulated quadrupole moment Q (Stone, IAEA, INDC(NDS)-0833, 2021). A site's number counts its element's sites in the structure's order.", "Spin–orbit coupling is left out, which can move the gradients at and beside W. In our tests it moved some heavy elements' by next to nothing, and Bi's in Bi₂Se₃ by over half.", "We haven't compared a gradient at W with measurement, so the known error doesn't cover it."], "caution": "Some of these results are doubtful; see the notes after them.", "values": {"sites": {"W": {"Vzz_1e21_V_per_m2": -17.1, "asymmetry": 0.0}, "Mo": {"Vzz_1e21_V_per_m2": -6.99, "asymmetry": 0.0, "Vzz_axis": "along c (towards a neighbouring Si)", "isotope": "95Mo", "quadrupole_coupling_size_MHz": 3.72, "highest_NQR_line_MHz": 1.11}, "Si1": {"Vzz_1e21_V_per_m2": -1.24, "asymmetry": 0.0}, "Si2": {"Vzz_1e21_V_per_m2": -0.96, "asymmetry": 0.0}}}, "structure": {"cell": {"a": 3.206, "c": 7.812}, "sites": [["W", "1a", 0, 0, 0], ["Mo", "1d", 0.5, 0.5, 0.5], ["Si", "2g", 0, 0, 0.3354], ["Si", "2h", 0.5, 0.5, 0.1655]], "relaxed_in": "r²SCAN", "starting_structure": "a calculated one from the Materials Project"}, "ground_state": {"method": "r²SCAN", "program": "dft", "energy_above_hull_meV_per_atom": 0, "magnetic_order": "none"}, "notes_on_the_results": {"notes": ["By Löwdin's projections, Mo's d orbitals hold 5.71 electrons, and dxy + dx²−y² − (dxz + dyz)/2 − dz² is −0.12, with z along the axis of Vzz. These counts move charge from anions to cations, so they compare only between sites with like neighbours, and to about 0.03 electron. A positive imbalance makes Vzz more positive, but uneven p orbitals, which aren't counted, often outweigh it.", "At W, Si1 and Si2, a coarser mesh of k-points may change the gradient by up to a quarter, or by 0.04 × 10²¹ V/m² where it is small."]}, "run_times": {"this_property": ["r²SCAN single point with electric field gradients (6 atoms, 4,732 k-points): 8 s on 16 vCPUs (AMD EPYC).", "r²SCAN single point with electric field gradients (6 atoms, 2,312 k-points): 13 s on 4 vCPUs (AMD EPYC).", "r²SCAN single point (6 atoms, 1,152 k-points): 9 s on 4 vCPUs (AMD EPYC).", "Together these used 3.6 vCPU-minutes."]}}